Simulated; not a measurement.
{"formula": "InGaAsP", "space_group": "R3m", "property": "Raman spectrum", "method": {"name": "harmonic modes at Γ, from force constants by displacements in r²SCAN+rVV10, and Born charges and Raman tensors by perturbation theory in r²SCAN, with Placzek's formula for a powder's areas at 532 nm and 300 K, off resonance", "program": "The DFT code, with our own scripts for the modes, their symmetries and their areas", "known_error": "In our tests on 40 insulators, half of 110 measured Raman lines were met within 1.4%, and nine in ten within 7%."}, "notes": ["Strongest means of largest area. Widths aren't calculated, and a narrow line may stand taller.", "Only a few kinds of bond are examined in naming a mode's motion, so it may also stretch others.", "Stability away from Γ wasn't calculated."], "caution": "Some of these results are doubtful; see the notes after them.", "structure": {"cell": {"a": 4.065, "c": 20.116}, "sites": [["In", "3a", 0, 0, 0], ["Ga", "3a", 0, 0, 0.4948], ["As", "3a", 0, 0, 0.6158], ["P", "3a", 0, 0, 0.1266]], "relaxed_in": "r²SCAN+rVV10", "starting_structure": "a calculated one from the Alexandria database"}, "values": {"lines_allowed_by_symmetry": 6, "strongest_line_cm-1": null, "strongest_line_percent_of_area": null, "strongest_line_efficiency_1e-9_per_cm_per_sr": null, "total_efficiency_1e-9_per_cm_per_sr": null, "lines": [{"frequency_cm-1": 57, "symmetry": "E", "area_percent_of_strongest": null, "kinetic_energy_and_motion": "Ga 47%, In 23%, P 18%"}, {"frequency_cm-1": 190, "symmetry": "A1", "area_percent_of_strongest": null, "kinetic_energy_and_motion": "In 53%, Ga 32%, As 15%"}, {"frequency_cm-1": 237, "symmetry": "E", "area_percent_of_strongest": null, "kinetic_energy_and_motion": "As 63%, In 37%"}, {"frequency_cm-1": 253, "symmetry": "A1", "area_percent_of_strongest": null, "kinetic_energy_and_motion": "As 58%, Ga 40%; stretches Ga–As"}, {"frequency_cm-1": 302, "symmetry": "E", "area_percent_of_strongest": null, "kinetic_energy_and_motion": "P 71%, Ga 29%; stretches Ga–P"}, {"frequency_cm-1": 325, "symmetry": "A1", "area_percent_of_strongest": null, "kinetic_energy_and_motion": "P 88%"}], "optical_modes_by_where_symmetry_allows_them": {"Raman and infrared": "3A1 + 3E"}, "mean_electronic_permittivity": 11.24}, "ground_state": {"method": "r²SCAN+rVV10", "program": "dft", "energy_above_hull_meV_per_atom": 88, "magnetic_order": "none"}, "notes_on_the_results": {"notes": ["In r²SCAN+rVV10 the least direct gap is only 0.35 eV, under our limit of 0.7 eV, below which a response of third order depends strongly on the gap, and may not be converged. So the lines' areas are unsettled, and nothing that rests on them counts as a value.", "By the unsettled areas, the line of largest area, at 190 cm⁻¹ and of symmetry A1, has an efficiency of 19866 × 10⁻⁹ per cm and steradian, and 65% of the area of all the transverse lines. Together, they have 30775 × 10⁻⁹ per cm and steradian.", "In the vibration at 190 cm⁻¹, with the largest move of an atom taken as 0.1 Å, the first-order changes of length include +0.03 Å for Ga–As (2.43 Å long), −0.03 Å for Ga–P (2.45 Å long), −0.09 Å for In–P (2.55 Å long) and +0.07 Å for In–As (2.56 Å long).", "With a least direct gap of only 0.35 eV in r²SCAN+rVV10, the Raman strengths are rough, and in our test a gap of 1.2 eV gave ZnO the wrong strongest line. They grow fast as a gap narrows, so any error in the gap shows in them, and a laser of 2.33 eV that is near the real gap, or above it, gives other strengths, by resonance.", "Polar modes are given at their transverse frequencies, with only the Raman area that is scattered within about 15 cm⁻¹ of those. Their longitudinal and oblique waves scatter at other frequencies, up to 342 cm⁻¹, and are left out of the lines, the total and the shares.", "The remaining notes are on the crystal's structure and ground state.", "In r²SCAN+rVV10, a gap as narrow as this crystal's is often half the real one, or less."]}, "run_times": {"this_property": ["r²SCAN+rVV10 finite-difference Γ-point phonons with their ground state (4 atoms, 500 k-points): 19 s on 16 vCPUs (AMD EPYC).", "r²SCAN DFPT permittivity and Born charges with their ground state (4 atoms, 500 k-points, further k-points of its own for the field's response): 92 s on 16 vCPUs (Intel Xeon).", "r²SCAN DFPT Raman tensors and χ⁽²⁾ with their ground state (4 atoms, 6×6×6 k-mesh, 15×15×15 k-mesh for the density and further k-points of its own for the field's response): 4.6 min on 16 vCPUs (AMD EPYC).", "Together these used 1.7 vCPU-hours."]}}